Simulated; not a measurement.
{"material": "amorphous Si₉₅La₅ oxide", "nominal_atomic_percent": {"La": 1.68, "O": 66.39, "Si": 31.93}, "how_its_cells_were_made": "The learned potential PET-MAD-S 1.6 cooled 6 melts of about 101 atoms (starting temperature 4400 to 4500 K) at 96 to 99 K/ps, with its pressure corrected to DFT's, to 45% of their starting temperature, and then to 300 K in a few ps. VASP, in r²SCAN+rVV10 without spin, then relaxed each glass's atoms and volume at 0 K. Springs kept the hot anions from pairing. So fast a quench leaves more disorder than a real glass has, and the composition may really crystallise or unmix.", "cells": 6, "density": {"method": "The volume that VASP's r²SCAN+rVV10 gave after the learned potential's quench.", "known_error": "It was 4% from the measured density (root mean square) in 45 oxide glasses and dense films.", "caution": "Some of these results are doubtful; see the notes after them.", "g_per_cm3": 2.38, "notes_on_the_results": {"caution": ["In cell 1, 14% of the volume lies over 2.2 Å from any atom, where silica's cells have under 10%. Such holes can put the density, the conductivity and the dielectric constants far under a dense film's."]}}, "thermal_conductivity": {"method": "Calculated by the harmonic theory of Allen and Feldman, in r²SCAN+rVV10 without spin, by our plane-wave PAW DFT code. That relaxed each cell's atoms again at its volume, to 0.003 eV/Å, and found its force constants by perturbation theory, at 500 eV and Γ. They were interpolated to 4×4×4 wavevectors, with the long-ranged forces of the Born charges. A mode's diffusivity sums its couplings to the others by the heat flux, and we gave that sum's delta function a Gaussian's standard deviation of 1.5 meV, which is four spacings of the lower half of the modes. The modes have Bose–Einstein statistics, and the structure is frozen at every temperature. Anharmonicity, the long free paths of sound waves, any electrons' heat and a film's interfaces are left out.", "known_error": "It usually reads low, and it failed its check on films. For about 55 bulk oxide glasses at room temperature, it gave a median 0.8 of the measured value, and 0.65 to 1.1 for eight in ten. About a quarter of those were measured as diffusivities, which we multiplied by our own heat capacities. For 19 oxide and nitride films the median was 0.8 too, but that range was 0.5 to 1.6, and it predicted the changes between one laboratory's films no better than assuming none. In–Zn and In–Ga–Zn oxides read 0.45 to 0.75, and no oxide of Hf or Zr could be checked. Other temperatures are nearly unchecked, and the cold values can be much lower still, as Si₃N₄'s was at 100 K.", "numerical_tests": "In tests on three to fourteen oxide cells each, other k-points, a higher cutoff or HSE06 moved the value at 300 K by under 2%. Twice the atoms moved Al₂O₃'s by 2%, and SiO₂'s by −1 ± 8%. VASP's force constants, with our own sum, agreed within 3% in two cells.", "cautions": ["Some of these results are doubtful; see the notes after them."], "at_300_k_w_per_m_k": 0.856, "its_standard_error_over_the_cells": 0.03, "by_cell_at_300_k_w_per_m_k": {"1": 0.798, "2": 0.788, "3": 0.788, "4": 0.836, "5": 0.95, "6": 0.976}, "thermal_diffusivity_at_300_k_mm2_per_s": 0.528, "by_temperature_w_per_m_k": {"100 K": 0.426, "150 K": 0.592, "200 K": 0.708, "250 K": 0.792, "300 K": 0.856, "400 K": 0.945, "500 K": 1.0, "600 K": 1.04}, "notes_on_the_results": {"cautions": ["In cell 6, some interpolated modes away from Γ are imaginary, and are left out."]}}, "minimum_thermal_conductivity": {"method": "Cahill and Pohl's formula, for comparison, with the speeds of sound from Voigt's averages of VASP's r²SCAN+rVV10 elastic constants. For those a learned potential proposed how the ions follow a strain.", "known_error": "For about 75 oxides and nitrides, the value at 300 K was a median 1.0 times the measured one, and 0.7 to 1.6 for eight in ten. Such cells' Young's moduli average about a fifth under the measured ones, so the speeds are probably a tenth low.", "longitudinal_and_transverse_speeds_km_per_s": [5.46, 3.29], "at_300_k_w_per_m_k": 0.96, "at_high_temperature_w_per_m_k": 1.1}, "thermodynamics": {"method": "Our harmonic sums over the same r²SCAN+rVV10 modes of our DFT code, at constant volume.", "known_error": "They weren't checked against measurements. They leave out anharmonicity, expansion, the glass transition and the configurational entropy.", "heat_capacity_j_per_g_k": {"100 K": 0.248, "150 K": 0.385, "200 K": 0.501, "250 K": 0.599, "300 K": 0.681, "400 K": 0.808, "500 K": 0.895, "600 K": 0.955}, "vibrational_entropy_at_300_k_j_per_k_and_mole_of_atoms": 14.5, "zero_point_energy_mev_per_atom": 103.0}, "vibrations": {"method": "Our sums over the same harmonic r²SCAN+rVV10 modes and Allen–Feldman diffusivities of our DFT code, with the cells pooled. A participation ratio is 1 where all atoms share a mode's energy equally.", "known_error": "They weren't checked against measurements. In four cells of various glasses, VASP's wavenumbers agreed within about 5 cm⁻¹ (root mean square). So small a cell describes the lowest band poorly, and overstates a localised mode's participation ratio.", "columns": ["per cent of the modes", "their mean diffusivity in mm²/s", "per cent of the conductivity at 300 K", "their mean participation ratio at Γ", "per cent of the infrared intensity at Γ, by the Born charges of every cell"], "by_wavenumber_per_cm": {"0 to 100": [6.9, 0.897, 19.3, 0.36, 0.1], "100 to 200": [11.4, 0.751, 26.0, 0.48, 0.5], "200 to 300": [11.3, 0.616, 19.6, 0.49, 1.0], "300 to 400": [13.5, 0.464, 15.9, 0.49, 4.2], "400 to 500": [12.1, 0.333, 8.9, 0.46, 10.7], "500 to 600": [5.2, 0.266, 2.5, 0.4, 2.5], "600 to 700": [4.6, 0.363, 2.5, 0.37, 2.5], "700 to 800": [6.2, 0.319, 2.4, 0.31, 3.9], "800 to 900": [7.0, 0.168, 1.1, 0.23, 5.9], "900 to 1000": [3.7, 0.066, 0.2, 0.09, 13.2], "1000 to 1100": [8.7, 0.161, 0.7, 0.21, 41.2], "1100 to 1200": [7.4, 0.258, 0.7, 0.23, 12.0], "1200 to 1300": [2.2, 0.214, 0.1, 0.11, 2.3]}}, "dielectric_response": {"method": "Perturbation theory in r²SCAN+rVV10 by our DFT code, on a shifted 2×2×2 mesh, with the ions' part from the harmonic modes at Γ. One soft mode can dominate that part in a cell, so these are medians over every cell.", "known_error": "These weren't themselves checked against measurements. In 356 oxide cells both constants were a median 2% above those of a method in VASP, whose static constant erred by about 25% against measured oxides. That one was 1.6 to 1.8 times too high for five of nine films with much La or Zr, and only 0.4 to 0.6 of the four highest measured constants, those of Nb₂O₅, SrTa₂O₆, LaLuO₃ and a bismuth borate.", "electronic_dielectric_constant": 2.2, "static_dielectric_constant": 4.28, "mean_born_charges_e": {"La": 3.61, "O": -1.63, "Si": 3.19}}, "run_times": ["r²SCAN+rVV10 relaxation, perturbation theory with a field and Allen–Feldman sums in our DFT code, 6 runs (99 to 101 atoms): 391 to 970 s each on 16 vCPUs (AMD EPYC)."]}